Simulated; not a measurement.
{"step": "Ni(CH2CHCH2)(Cp)* → Ni(cyclo[CCHCHCHCH])(CH2CHCH2)* + H*", "covered_by": "CH2CHCH2*, 6 in the cell, or 5.2 a nm²", "abbreviations": {"Cp": "cyclopentadienyl, C5H5"}, "face": "NiSi₂(111)", "about": "Part of a network of reactions for the thermal atomic layer deposition of NiSi2 on itself. The slab was cut from the crystal at rev-vdW-DF2's lattice (a = 5.437 Å), and is 10.9 Å thick, with its lowest 50% of atoms held and Si outermost. In rev-vdW-DF2 it had the lowest surface energy of 18 endings of 9 low-index faces that aren't polar, each in its smallest cell, at chemical potentials midway between those of the film's equilibria with its two neighbouring solids. In rev-vdW-DF2's tests of this slab with Cl, CO and an adatom, a finer k-mesh than the energies' moved an energy of adsorption by up to 0.02 eV (2.5%), a wider cell (where the site was the same) by 0.009 eV (1.1%), and more held layers by 0.01 eV (1.2%), where the percentages are of those energies' mean size.", "method": "Plane-wave PAW DFT in our DFT code. rev-vdW-DF2 made the structures and vibrations, from starts that learned potentials proposed, and r²SCAN+rVV10, optB88-vdW and RPBE are single points on those structures. optB88-vdW is close kin to rev-vdW-DF2, so their agreement shows little. RPBE has no dispersion, so it binds large fragments too weakly, to the slab and to each other. A star marks what is adsorbed. Energies are electronic, with no zero-point energy unless they say so. PET-MAD ran with D3 dispersion. The slab is Ni36Si72, with its lowest 54 atoms held, in a cell of 1.15 nm² by 32.5 Å, with a dipole correction. Its k-mesh is 2×2 shifted for structures and 3×3 shifted for energies, which are extrapolated from a Gaussian smearing of 0.2 eV. Each energy had a search for lower electronic states. rev-vdW-DF2's also tested for a magnet, and the other methods have spin only where it found one. In a bond or a structure the slab's atoms are marked (s) and the layer's (l), and z is from the slab's highest atom under the layer alone. Atoms count as bonded within 1.22 times the sum of their covalent radii plus 0.1 Å, and hollows of different stacking aren't told apart. Wavenumbers are with the slab held still, so by the reduced mass the stretch of a bond to one of its atoms is too low, by up to about half where that atom is much the lighter. The layer is held still too, so the stretch of a heavy atom's bond to one of its light atoms can be several times too low. The layer's copies are spectators, and whatever the equation names is added to them. Every structure has that same count, which stay whole on the slab but are arranged anew, and its energy is taken against the layer alone, as its own search arranged it, which needn't be the lowest way. What is added can squeeze the spectators into the rest of a small cell, which can cost more than on a wide face at this coverage. Only a metal atom that is added, bare or in a complex, may bond to spectators, and not if one of its ligands is their like. Any other bond to one counts as another species, and so as another step. Whether such a layer would form, or last at a process's temperature, isn't tested here. Each reactant and product is at its lowest found, in a cell of its own with the whole layer. But Ni(CH2CHCH2)(Cp)* was sought by landing the free molecule, so a lower form may lie behind a barrier. A path may pass through such a form, and the values still count from the given one.", "the_layer_alone_in_rev-vdW-DF2": {"copies_by_their_bonds": {"C to 1 Si": 4, "C to 1 Si (×3)": 2}, "it_rebuilds_the_face": "It moves atoms of the slab by up to about 0.9 Å."}, "search": "The learned potential PET-MAD began 18 scans and 40 guesses with the bonds half made, tried tops in 80 further arrangements of the spectators, and refined the lowest. DFT tried 1 of its lowest paths, and a lower one may exist. Moves between sites, of the spectators too, are taken to be faster than the step.", "known_errors": ["Against 15 barriers of small molecules on Ru, Rh, Ir and NiAl, derived from measurements (three are those of functionals that match molecular beams, one of them RPBE), the mean absolute error was 0.41 eV (46% of the mean size) in rev-vdW-DF2, 0.50 (55%) in r²SCAN+rVV10, 0.35 (39%) in optB88-vdW and 0.16 (18%) in RPBE. On average rev-vdW-DF2 put the 7 from the gas 0.56 eV (77%) too low, the 5 splittings on the surface 0.29 eV (31%) too low and the 3 recombinations 0.28 eV (22%) too high. In rev-vdW-DF2, 29 differences between them of over 0.2 eV (0.87 on average) were 58% off, and 86% had the right sign. So rev-vdW-DF2 missed our pass mark (0.2 eV and 25%, with differences under 50% off and 85% right in sign). RPBE met it. Trends between faces are barely tested. No measured case had a halogen, a precursor or a large ligand, or was on Mo or a silicide.", "In all 26 whole reactions that were checked against tabulated enthalpies (of metal halides, carbonyls and RuO₄), all four methods put the way from the gaseous precursor to the film too far uphill, by a mean 1.6 to 1.9 eV a molecule (47% to 57% of the mean size). Their spread doesn't show this error, and how it's shared among the steps is unknown.", "That check is of clean faces. Among spectators only two values were checked, water's binding among O on Ru and CO's barrier to burning among O on Rh (with 0.44 of a layer, against the measured 0.5), and the mean absolute error was 0.18 eV (20% of the mean size) in rev-vdW-DF2, 0.33 (37%) in r²SCAN+rVV10, 0.18 (21%) in optB88-vdW and 0.27 (30%) in RPBE. These are too few for a pass.", "A lower arrangement may exist. A fragment that is no step's reactant has seldom had such a start.", "Of 161 random states and tops on covered faces, a search twice as long from another seed found one lower by over 0.1 eV for 29 (18%), by 1.12 eV at most, and only a higher one for 25. It found one for 1 of the 2 that had none.", "In 14 random cases with no spin in the narrower cells, VASP's r²SCAN+rVV10 gave the saddles' heights over their two ends within 0.008 eV of this program's on average (1.0% of their mean size), and 0.04 eV at worst."], "outcome": "The top is a saddle that was converged on DFT's forces, with a negative curvature along its mode. DFT relaxations from its two sides gave the structures before and after it. Those could stop at 0.05 eV/Å, so either may be a shelf and no true minimum.", "top_above_the_reactants_eV": {"covered": {"rev-vdW-DF2": 2.65, "r²SCAN+rVV10": 2.65, "optB88-vdW": 2.65, "RPBE": 2.93, "range": "0.28 eV, 10% of their mean size (0.00 eV without RPBE)"}}, "top_above_the_free_molecule_eV": {"covered": {"rev-vdW-DF2": 2.08, "r²SCAN+rVV10": 2.01, "optB88-vdW": 1.85, "RPBE": 3.39, "range": "1.54 eV, 66% of their mean size (0.23 eV without RPBE)", "signs": "agree"}, "clean": {"rev-vdW-DF2": -0.73, "r²SCAN+rVV10": -0.84, "optB88-vdW": -0.82, "RPBE": 0.73}}, "rates": {"about": "By transition-state theory, at kT/h over the highest in free energy of the top and the two sides, with no tunnelling, diffusion or count of equivalent paths. Where two fragments meet, a constant is per site, and is to be multiplied by both coverages. The adsorbate's atoms vibrate harmonically on a rigid slab, with imaginary modes and those under 50 cm⁻¹ raised to that, which understates the entropy of what is loosely bound. They leave out the layer's own vibrations and the entropy of its arrangements. The products apart have no energy here, so no rise to them is counted.", "°C": [200, 300, 400], "forward": {"rev-vdW-DF2_zero_point_change_to_the_top_eV": -0.16, "rev-vdW-DF2_prefactor_over_the_top_at_300_°C_per_s": "6.1e+11", "log10_rate_constant_per_s": {"rev-vdW-DF2": [-14.8, -10.1, -6.8], "r²SCAN+rVV10": [-14.7, -10.0, -6.8], "optB88-vdW": [-14.7, -10.1, -6.8], "RPBE": [-17.7, -12.6, -8.9], "range": [3.0, 2.6, 2.1], "range_without_RPBE": [0.1, 0.1, 0.0]}}, "from_the_gas": {"about": "Of an ideal gas that is trapped at every collision, and then either leaves or takes this step, on 15 sites a nm². It assumes a free way to where the path begins, which may be a ready hole in the layer, so the real chance may be orders of magnitude lower.", "collisions_per_site_and_s_at_10_Pa": [6300.0, 5700.0, 5300.0], "log10_chance_per_collision_if_the_way_in_is_free": {"rev-vdW-DF2": [-26.3, -22.5, -19.8], "r²SCAN+rVV10": [-25.5, -21.8, -19.2], "optB88-vdW": [-23.8, -20.4, -18.0], "RPBE": [-40.2, -34.0, -29.5], "range": [16.4, 13.6, 11.5], "range_without_RPBE": [2.5, 2.1, 1.8]}}}, "in_rev-vdW-DF2": {"apart": {"Ni(CH2CHCH2)(Cp)*": "it lies clear of the slab", "H*": "H to 1 Si"}, "along_the_path": {"before": {"eV_against_the_top_on_the_structures_mesh": -2.61, "parting_C18–H19_Å": 1.09, "bonded": "it lies clear of the slab"}, "top": {"eV_against_the_top_on_the_structures_mesh": 0.0, "parting_C18–H19_Å": 2.23, "bonded": "H to 1 Si"}, "after": {"eV_against_the_top_on_the_structures_mesh": -0.03, "parting_C18–H19_Å": 2.75, "bonded": "H to 1 Si"}}, "at_the_top": {"bonds_to_the_slab_Å": {"H19–Si(s)": [1.57]}, "own_bonds_Å": {"Ni1–C2": 2.01, "Ni1–C5": 1.94, "C2–C5": 1.42, "Ni1–C7": 2.01, "C5–C7": 1.42, "Ni1–C10": 2.06, "Ni1–C12": 2.14, "C10–C12": 1.43, "Ni1–C14": 2.08, "C12–C14": 1.43, "Ni1–C16": 2.09, "C14–C16": 1.45, "Ni1–C18": 2.08, "C10–C18": 1.45, "C16–C18": 1.42}, "bader_charge_e": -0.69, "bader_charges_e": {"Ni1": 0.6, "C2": -0.13, "C5": -0.08, "C7": -0.14, "C10": -0.13, "C12": -0.1, "C14": -0.13, "C16": -0.12, "C18": -0.24}, "work_function_eV": {"the_layer_alone": 4.0, "with_it": 3.92}, "moment_of_the_cell_μB": 0.42, "wavenumbers_cm-1": "10 44 51 61 81 98 100 140 152 275 310 360 377 395 447 544 560 575 579 682 736 742 758 760 801 822 845 872 875 879 903 926 979 1000 1007 1031 1087 1166 1176 1209 1262 1268 1344 1372 1386 1450 1468 1480 3004 3031 3051 3101 3102 3112 3117 3119 3128", "to_the_nearest_spectators_Å": ["C18–H(l) 2.18", "H3–C(l) 2.52", "C18–H(l) 2.67"]}}, "notes": ["Ni(CH2CHCH2)(Cp)* is bound differently on the clean face (Ni to 1 Si; C to 1 Si), so the two faces' values are of unlike states.", "In RPBE the reactant lies above the free molecule at this structure, so barriers and rates from that state mean little there."], "doubts": ["Some of these results are doubtful; see the notes after them."], "notes_on_the_results": {"doubts": ["Ni(CH2CHCH2)(Cp)*, with the layer, moves an atom of the slab by about 1.09 Å, so it doesn't simply lie on the face as that was cut.", "H*, with the layer, moves an atom of the slab by about 1.35 Å, so it doesn't simply lie on the face as that was cut.", "On a rigid slab the saddle has no imaginary mode, so its lowest one is left out of the rates.", "The top, with the layer, moves an atom of the slab by about 1.1 Å, so it doesn't simply lie on the face as that was cut.", "The top is taken against the reactant's rearranged layer too."]}, "run_times": ["a search for a fragment's layers with the learned potential PET-MAD (196 atoms): 9,263 s on 16 vCPUs (AMD EPYC).", "anneals by molecular dynamics, and relaxations with a learned potential, and not DFT (156 atoms): 119 s on one shared H100.", "relaxations with a learned potential, and not DFT (156 atoms): 1 s on one shared H100.", "rev-vdW-DF2 relaxation of a slab in our DFT code, 5 runs (156 atoms): 159 to 434 s each on 16 vCPUs (AMD EPYC, Intel Xeon).", "rev-vdW-DF2 single point on a slab in our DFT code, with a search for lower electronic states, 6 runs (156 to 175 atoms): 42 to 3,597 s each on 16 vCPUs (AMD EPYC, Intel Xeon).", "a search for a fragment's poses with the learned potential PET-MAD (127 atoms): 819 s on 16 vCPUs (AMD EPYC).", "a search for a step's saddles with the learned potential PET-MAD, 2 runs (127 to 175 atoms): 3,928 to 4,008 s each on 16 vCPUs (AMD EPYC).", "a search for a fragment's poses among spectators with the learned potential PET-MAD (175 atoms): 4,432 s on 16 vCPUs (Intel Xeon).", "rev-vdW-DF2 search for a saddle and its ends in our DFT code, with the learned potential PET-MAD choosing the steps (175 atoms): 949 s on 16 vCPUs (AMD EPYC).", "r²SCAN+rVV10 single point on a slab in our DFT code, with a search for lower electronic states, 2 runs (156 atoms): 306 to 789 s each on 16 vCPUs (Intel Xeon).", "optB88-vdW single point on a slab in our DFT code, with a search for lower electronic states, 2 runs (156 atoms): 80 to 112 s each on 16 vCPUs (AMD EPYC, Intel Xeon).", "RPBE single point on a slab in our DFT code, with a search for lower electronic states, 2 runs (156 atoms): 61 to 71 s each on 16 vCPUs (AMD EPYC).", "r²SCAN+rVV10 single point on a slab in our DFT code, with a search for lower electronic states (175 atoms): 895 s on 32 vCPUs (Intel Xeon).", "optB88-vdW single point on a slab in our DFT code, with a search for lower electronic states (175 atoms): 572 s on 32 vCPUs (Intel Xeon).", "RPBE single point on a slab in our DFT code, with a search for lower electronic states (175 atoms): 360 s on 32 vCPUs (Intel Xeon).", "rev-vdW-DF2 force constants of an adsorbate by finite differences in our DFT code, 4 runs (175 atoms): 712 to 1,723 s each on 16 vCPUs (AMD EPYC, Intel Xeon)."]}